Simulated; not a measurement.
{"material": "Yb₃Si₅ on InGaP₂(110)", "family": "semiconductors under one contact", "design": {"semiconductor": "InGaP2", "face": "(110)", "contact": "Yb3Si5"}, "name": "Yb₃Si₅ on InGaP₂(110)", "semiconductor": "InGaP2", "semiconductor_face": "(110)", "contact": "Yb3Si5", "contact_structure": "AlB₂ type with ordered vacancies", "contact_space_group": "P-62m", "spin": "none, so any magnetic order is left out", "terminating_element": null, "segregated_element": null, "method": "Periodic cells of alternating semiconductor and contact, each with two interfaces and its own orientation of the contact, which takes the strain. The learned potential PET-MAD chose each cell's endings and arrangement. Our DFT code then relaxed all but the semiconductor's middle in r²SCAN (PAW, 480 eV). A barrier joins r²SCAN's Fermi level to the bulk's HSE06 band edges through the electrostatic potential in that middle, with spin–orbit coupling in the valence edge. It and the interface energy are means of the cell's two interfaces. The interface energy is against the bulk semiconductor and the strained contact, whose strain energy is the learned potential's, at the chemical potentials given, which are in the middle of any range that is left free, and against the pure element for any added atoms. That with no reservoir has each cell at the potentials that favour it least, of those that the two crystals allow with the difference between the two mixed elements held as given. A relaxation has settled once its forces are under 0.12 eV/Å and the next step promises under 0.03 eV, or once they are under 0.35 eV/Å and two steps have gained under 0.03 eV.", "check_against_measurements": {"summary": "The calculated electron barriers were compared with 84 published values, for cleanly laid metals and a few silicides on 16 semiconductors, and their difference between two semiconductors under one contact was 0.42 eV off (root mean square), or 0.38 eV without two partly finished cases. Diamond, SiC, GaN and ZnO were then set aside, as their barriers had been 0.6 to 1.2 eV off in separate checks of changing the contact, and on the other eleven it was 0.30 eV off, against 0.58 eV for predicting none, with barriers that were 0.16 eV too low on average, and nearly 0.4 eV on ZnS, ZnTe and CdTe. The difference between two contacts on one III–V crystal was worse than predicting none, and so was that between two nitrides or other such compounds on Si or Ge. On Ge, counting a later comparison, six of the seven contacts that were calculated under 0.35 eV measure 0.49 to 0.60. The ordered alloys, InAs, GaSb, AlSb, AlP, BP, BAs, BeTe, CdSe, the polar faces of CdS, compound contacts on any of these but Si and Ge, hole barriers, interface energies and the effect of changing the face are unchecked.", "properties": {"electron barrier": {"bar": "missed, with an error in a change of 0.42 eV, against a bar of 0.40 and 1.50 for predicting no change, once two partly finished cases are counted", "least_change_taken_as_resolved": "0.45 eV"}}, "failed": {"a barrier's change between two contacts on one III–V crystal": "an error in a change of 0.22 eV, against a bar of 0.40 and 0.17 for predicting no change", "a barrier's change between two nitrides or other such compounds on Si or Ge": "an error in a change of 0.36 eV, against a bar of 0.40 and 0.26 for predicting no change"}}, "notes": ["every interface is clean and at 0 K; the search lets the outer 3 to 4 Å of each crystal mix, which for a reactive metal can take up most or all of the contact, as that may be only 11 Å thick", "the search is short and can miss the lowest arrangement, and the barriers have no image lowering or band bending", "the k-mesh is shifted to leave out the zone's centre, so states at a band's very edge aren't sampled; a negative barrier means that the Fermi level lies in the band, and its size is rough", "VASP supplied the band edges' small steps from the k-mesh to the true extrema, and the spin–orbit shift", "the two mixed elements' chemical potentials differ as the energies of formation of InP and GaP do, or as nearly as the contact allows", "InGaP₂ is an ordered crystal, which stands for the alloy with equal parts"], "caution": "Some of these results are doubtful; see the notes after them.", "electron_barrier_eV": 0.72, "hole_barrier_eV": 1.02, "hse06_band_gap_eV": 1.73, "interface_energy_J_per_m2": -0.25, "interface_energy_with_no_reservoir_J_per_m2": 0.38, "values_are": "means over the cells", "cells_without_a_result": 0, "barrier_standard_error_eV": 0.14, "barrier_standard_error_is": "from the 0.14 eV by which such a contact's cells usually scatter", "chemical_potentials_against_the_elements_eV": {"In": -0.35, "Ga": -0.64, "P": -0.35, "Yb": -0.79, "Si": -0.47}, "cells": [{"contact_face": "(11-20)", "contact_strains_percent": [-0.9, -2.8], "area_angstrom2": 91.5, "formula": "Ga25In25P55Si40Yb31", "electron_barrier_eV": 0.72, "hole_barrier_eV": 1.02, "interface_energy_J_per_m2": -0.25, "rough_electron_barriers_at_the_semiconductors_upper_and_lower_faces_from_the_field_in_its_middle_eV": [0.62, 0.81], "k_mesh": [4, 2, 1], "largest_force_eV_per_angstrom": 0.063, "relaxation_settled": true, "thickest_mixed_layer_angstrom": 2.2, "contact_atoms": 71, "contact_atoms_over_3.6_angstrom_from_the_semiconductors": 48, "structure_from_the_learned_potential": {"lattice_angstrom": [[8.004, 0.0, 0.0], [0.0, 11.427, 0.0], [2.117, 5.016, 42.861]], "species": ["Si", "Si", "Si", "Si", "Si", "Si", "Si", "Si", "Si", "Si", "Yb", "Yb", "Yb", "Yb", "Yb", "Yb", "P", "P", "P", "In", "P", "P", "Ga", "P", "P", "Ga", "Ga", "Ga", "In", "In", "In", "In", "P", "P", "P", "P", "Ga", "P", "Ga", "P", "Ga", "P", "Ga", "P", "P", "In", "P", "In", "P", "In", "P", "In", "Ga", "P", "Ga", "P", "Ga", "P", "Ga", "P", "P", "In", "P", "In", "P", "In", "P", "In", "Ga", "P", "Ga", "P", "Ga", "P", "Ga", "P", "P", "In", "P", "In", "P", "In", "P", "In", "Ga", "P", "Ga", "P", "Ga", "P", "Ga", "P", "P", "P", "P", "In", "P", "In", "In", "In", "Ga", "Ga", "P", "Ga", "P", "P", "Ga", "P", "P", "P", "In", "In", "In", "In", "P", "Yb", "P", "Ga", "P", "P", "P", "P", "Yb", "Yb", "Yb", "Yb", "Yb", "Yb", "Si", "Si", "Si", "Si", "Si", "Si", "Si", "Si", "Si", "Si", "Yb", "Yb", "Yb", "Yb", "Yb", "Yb", "Si", "Si", "Si", "Si", "Si", "Si", "Si", "Si", "Si", "Si", "Yb", "Yb", "Yb", "Yb", "Yb", "Yb", "Si", "Si", "Si", "Si", "Si", "Si", "Si", "Si", "Si", "Si", "Yb", "Yb", "Yb", "Yb", "Yb", "Yb"], "cartesian_positions_angstrom": [[4.009, 10.799, -15.502], [4.01, 6.918, -15.344], [8.008, 10.731, -15.327], [8.012, 3.246, -15.315], [8.013, 6.858, -15.317], [4.011, 3.243, -15.311], [4.004, 8.94, -14.217], [4.008, 1.245, -14.156], [8.01, 1.264, -14.131], [8.009, 8.806, -14.018], [2.088, 6.794, -12.896], [5.927, 6.795, -12.896], [2.003, 10.858, -12.807], [6.01, 10.858, -12.806], [6.024, 3.047, -12.743], [1.992, 3.047, -12.745], [4.008, 4.854, -12.1], [8.01, 4.928, -12.131], [4.008, 8.968, -11.998], [8.007, 8.789, -11.116], [6.018, 1.236, -10.312], [1.996, 1.234, -10.315], [4.007, 5.868, -10.039], [6.175, 7.136, -9.967], [1.841, 7.141, -9.97], [8.008, 11.323, -9.956], [0.007, 5.611, -9.891], [4.006, 11.506, -9.843], [2.042, 2.783, -8.123], [5.971, 2.785, -8.121], [6.022, 8.606, -7.957], [1.991, 8.606, -7.956], [4.006, 4.447, -8.076], [4.006, 10.122, -7.973], [0.006, 4.278, -7.966], [8.009, 10.161, -7.921], [8.004, 0.0, -6.003], [6.003, 7.021, -6.003], [8.004, 5.714, -6.003], [6.003, 1.308, -6.003], [4.002, 0.0, -6.003], [2.001, 7.021, -6.003], [4.002, 5.714, -6.003], [2.001, 1.308, -6.003], [8.004, 10.119, -4.002], [6.003, 8.57, -4.002], [8.004, 4.406, -4.002], [6.003, 2.857, -4.002], [4.002, 10.119, -4.002], [2.001, 8.57, -4.002], [4.002, 4.406, -4.002], [2.001, 2.857, -4.002], [8.004, 0.0, -2.001], [6.003, 7.021, -2.001], [8.004, 5.714, -2.001], [6.003, 1.308, -2.001], [4.002, 0.0, -2.001], [2.001, 7.021, -2.001], [4.002, 5.714, -2.001], [2.001, 1.308, -2.001], [8.004, 10.119, 0.0], [6.003, 8.57, 0.0], [8.004, 4.406, 0.0], [6.003, 2.857, 0.0], [4.002, 10.119, 0.0], [2.001, 8.57, 0.0], [4.002, 4.406, 0.0], [2.001, 2.857, 0.0], [8.004, 0.0, 2.001], [6.003, 7.021, 2.001], [8.004, 5.714, 2.001], [6.003, 1.308, 2.001], [4.002, 0.0, 2.001], [2.001, 7.021, 2.001], [4.002, 5.714, 2.001], [2.001, 1.308, 2.001], [8.004, 10.119, 4.002], [6.003, 8.57, 4.002], [8.004, 4.406, 4.002], [6.003, 2.857, 4.002], [4.002, 10.119, 4.002], [2.001, 8.57, 4.002], [4.002, 4.406, 4.002], [2.001, 2.857, 4.002], [8.004, 0.0, 6.003], [6.003, 7.021, 6.003], [8.004, 5.714, 6.003], [6.003, 1.308, 6.003], [4.002, 0.0, 6.003], [2.001, 7.021, 6.003], [4.002, 5.714, 6.003], [2.001, 1.308, 6.003], [4.003, 4.321, 7.881], [7.98, 4.362, 7.965], [7.988, 10.134, 8.04], [2.03, 8.649, 7.935], [4.033, 10.161, 8.062], [5.996, 8.566, 8.028], [5.995, 2.77, 8.051], [1.978, 2.79, 8.067], [4.074, 5.601, 9.772], [0.05, 5.754, 9.85], [2.06, 7.058, 9.89], [7.942, 11.458, 10.042], [6.028, 7.09, 10.118], [1.974, 1.243, 10.111], [3.938, 11.303, 10.192], [5.938, 1.279, 10.136], [3.995, 4.27, 11.758], [0.227, 4.469, 11.826], [1.455, 8.719, 11.886], [6.143, 3.082, 11.927], [2.068, 2.708, 12.164], [6.104, 8.866, 12.189], [7.889, 10.591, 12.284], [3.81, 6.906, 12.401], [3.778, 9.988, 12.329], [0.279, 6.518, 12.987], [6.163, 6.777, 14.088], [6.146, 2.232, 14.459], [2.129, 6.395, 14.666], [2.131, 2.307, 14.62], [4.084, 0.311, 15.016], [4.153, 4.306, 15.053], [0.168, 0.386, 15.181], [0.145, 4.268, 15.324], [0.085, 8.149, 15.683], [4.231, 8.107, 15.726], [2.152, 10.073, 16.695], [6.126, 10.088, 16.699], [6.056, 2.484, 16.71], [2.193, 6.176, 16.888], [6.102, 4.545, 17.728], [2.141, 4.134, 17.879], [2.143, 0.68, 17.86], [6.124, 0.578, 17.92], [6.145, 8.111, 18.022], [2.123, 8.162, 18.026], [0.137, 10.103, 19.035], [4.124, 10.097, 19.043], [0.112, 2.43, 19.098], [4.141, 2.427, 19.132], [0.119, 6.278, 19.145], [4.145, 6.297, 19.18], [2.125, 4.376, 20.268], [6.134, 4.347, 20.228], [2.13, 0.381, 20.315], [6.136, 0.382, 20.317], [2.128, 8.389, 20.398], [6.138, 8.42, 20.416], [2.122, 6.332, 21.513], [6.137, 6.331, 21.494], [2.12, 2.39, 21.48], [6.13, 2.395, 21.49], [0.12, 4.359, 22.661], [4.132, 4.361, 22.657], [0.119, 8.217, 22.718], [4.136, 8.214, 22.716], [0.127, 0.483, 22.676], [4.126, 0.484, 22.676], [2.127, 10.068, 23.914], [6.127, 10.077, 23.934], [2.129, 6.134, 23.911], [6.132, 6.141, 23.904], [2.128, 2.565, 23.873], [6.129, 2.586, 23.9], [2.123, 0.591, 25.13], [6.125, 0.617, 25.134], [2.123, 8.127, 25.141], [6.125, 8.122, 25.151], [0.117, 10.074, 26.335], [4.129, 10.074, 26.335], [0.159, 2.512, 26.268], [4.087, 2.512, 26.269], [0.145, 6.217, 26.296], [4.102, 6.217, 26.296]]}, "structure_relaxed_in_r2scan": {"lattice_angstrom": [[8.004, 0.0, 0.0], [0.0, 11.427, 0.0], [2.129, 4.905, 42.085]], "species": ["Si", "Si", "Si", "Si", "Si", "Si", "Si", "Si", "Si", "Si", "Yb", "Yb", "Yb", "Yb", "Yb", "Yb", "P", "P", "P", "In", "P", "P", "Ga", "P", "P", "Ga", "Ga", "Ga", "In", "In", "In", "In", "P", "P", "P", "P", "Ga", "P", "Ga", "P", "Ga", "P", "Ga", "P", "P", "In", "P", "In", "P", "In", "P", "In", "Ga", "P", "Ga", "P", "Ga", "P", "Ga", "P", "P", "In", "P", "In", "P", "In", "P", "In", "Ga", "P", "Ga", "P", "Ga", "P", "Ga", "P", "P", "In", "P", "In", "P", "In", "P", "In", "Ga", "P", "Ga", "P", "Ga", "P", "Ga", "P", "P", "P", "P", "In", "P", "In", "In", "In", "Ga", "Ga", "P", "Ga", "P", "P", "Ga", "P", "P", "P", "In", "In", "In", "In", "P", "Yb", "P", "Ga", "P", "P", "P", "P", "Yb", "Yb", "Yb", "Yb", "Yb", "Yb", "Si", "Si", "Si", "Si", "Si", "Si", "Si", "Si", "Si", "Si", "Yb", "Yb", "Yb", "Yb", "Yb", "Yb", "Si", "Si", "Si", "Si", "Si", "Si", "Si", "Si", "Si", "Si", "Yb", "Yb", "Yb", "Yb", "Yb", "Yb", "Si", "Si", "Si", "Si", "Si", "Si", "Si", "Si", "Si", "Si", "Yb", "Yb", "Yb", "Yb", "Yb", "Yb"], "cartesian_positions_angstrom": [[4.006, 10.898, -15.404], [4.006, 6.926, -15.016], [8.007, 10.838, -15.228], [8.008, 3.422, -14.984], [8.008, 6.854, -15.006], [4.006, 3.413, -14.99], [4.004, 9.046, -13.998], [4.005, 1.324, -13.918], [8.007, 1.34, -13.905], [8.007, 8.893, -13.833], [2.095, 6.886, -12.748], [5.915, 6.886, -12.747], [2.008, 10.939, -12.787], [6.002, 10.938, -12.787], [6.018, 3.104, -12.612], [1.992, 3.104, -12.612], [4.005, 4.922, -12.154], [8.007, 4.968, -12.169], [4.005, 9.206, -11.757], [8.007, 8.842, -11.117], [6.008, 1.237, -10.328], [2.0, 1.237, -10.328], [4.004, 5.853, -10.03], [6.182, 7.139, -9.956], [1.826, 7.139, -9.956], [8.006, 11.345, -9.973], [0.002, 5.6, -9.885], [4.004, 11.344, -10.036], [2.039, 2.747, -8.147], [5.967, 2.747, -8.147], [6.01, 8.619, -7.95], [1.996, 8.618, -7.95], [4.003, 4.423, -8.071], [4.003, 10.132, -7.991], [0.001, 4.259, -7.959], [8.005, 10.16, -7.918], [8.004, 0.0, -6.003], [6.003, 7.021, -6.003], [8.004, 5.714, -6.003], [6.003, 1.308, -6.003], [4.002, 0.0, -6.003], [2.001, 7.021, -6.003], [4.002, 5.714, -6.003], [2.001, 1.308, -6.003], [8.004, 10.119, -4.002], [6.003, 8.57, -4.002], [8.004, 4.406, -4.002], [6.003, 2.857, -4.002], [4.002, 10.119, -4.002], [2.001, 8.57, -4.002], [4.002, 4.406, -4.002], [2.001, 2.857, -4.002], [8.004, 0.0, -2.001], [6.003, 7.021, -2.001], [8.004, 5.714, -2.001], [6.003, 1.308, -2.001], [4.002, 0.0, -2.001], [2.001, 7.021, -2.001], [4.002, 5.714, -2.001], [2.001, 1.308, -2.001], [8.004, 10.119, 0.0], [6.003, 8.57, 0.0], [8.004, 4.406, 0.0], [6.003, 2.857, 0.0], [4.002, 10.119, 0.0], [2.001, 8.57, 0.0], [4.002, 4.406, 0.0], [2.001, 2.857, 0.0], [8.004, 0.0, 2.001], [6.003, 7.021, 2.001], [8.004, 5.714, 2.001], [6.003, 1.308, 2.001], [4.002, 0.0, 2.001], [2.001, 7.021, 2.001], [4.002, 5.714, 2.001], [2.001, 1.308, 2.001], [8.004, 10.119, 4.002], [6.003, 8.57, 4.002], [8.004, 4.406, 4.002], [6.003, 2.857, 4.002], [4.002, 10.119, 4.002], [2.001, 8.57, 4.002], [4.002, 4.406, 4.002], [2.001, 2.857, 4.002], [8.004, 0.0, 6.003], [6.003, 7.021, 6.003], [8.004, 5.714, 6.003], [6.003, 1.308, 6.003], [4.002, 0.0, 6.003], [2.001, 7.021, 6.003], [4.002, 5.714, 6.003], [2.001, 1.308, 6.003], [4.0, 4.343, 7.927], [7.987, 4.374, 7.988], [7.99, 10.134, 8.051], [2.028, 8.622, 7.987], [4.02, 10.166, 8.07], [5.988, 8.563, 8.056], [5.991, 2.78, 8.075], [1.983, 2.794, 8.088], [4.054, 5.632, 9.851], [0.053, 5.764, 9.911], [2.071, 7.075, 9.986], [7.945, 11.448, 10.087], [6.018, 7.091, 10.15], [1.968, 1.266, 10.143], [3.926, 11.301, 10.235], [5.934, 1.283, 10.16], [3.98, 4.321, 11.864], [0.182, 4.49, 11.907], [1.507, 8.733, 12.026], [6.106, 3.074, 11.987], [2.051, 2.733, 12.23], [6.081, 8.868, 12.238], [7.884, 10.58, 12.318], [3.838, 6.891, 12.51], [3.79, 10.043, 12.373], [0.27, 6.516, 13.136], [6.115, 6.863, 14.176], [6.14, 2.254, 14.528], [2.171, 6.335, 14.714], [2.131, 2.277, 14.717], [4.106, 0.401, 15.236], [4.119, 4.26, 15.181], [0.138, 0.439, 15.274], [0.201, 4.215, 15.37], [0.119, 8.05, 15.774], [4.186, 8.067, 15.812], [2.129, 10.058, 16.596], [6.148, 10.057, 16.58], [6.104, 2.518, 16.761], [2.178, 6.106, 16.921], [6.143, 4.635, 17.675], [2.138, 3.96, 17.758], [2.134, 0.666, 17.81], [6.141, 0.524, 17.895], [6.148, 8.101, 17.962], [2.128, 8.18, 18.001], [0.14, 10.087, 18.893], [4.132, 10.083, 18.884], [0.097, 2.38, 19.066], [4.169, 2.374, 19.071], [0.154, 6.306, 19.102], [4.127, 6.314, 19.109], [2.134, 4.355, 20.075], [6.135, 4.339, 20.032], [2.134, 0.291, 20.214], [6.134, 0.278, 20.257], [2.138, 8.47, 20.343], [6.143, 8.471, 20.324], [2.135, 6.322, 21.342], [6.14, 6.319, 21.307], [2.134, 2.37, 21.298], [6.135, 2.382, 21.329], [0.133, 4.347, 22.324], [4.135, 4.348, 22.322], [0.128, 8.093, 22.522], [4.142, 8.094, 22.52], [0.134, 0.59, 22.494], [4.132, 0.592, 22.496], [2.134, 10.054, 23.396], [6.135, 10.072, 23.415], [2.135, 5.989, 23.712], [6.135, 5.986, 23.686], [2.132, 2.673, 23.66], [6.135, 2.738, 23.713], [2.132, 0.564, 24.722], [6.135, 0.602, 24.727], [2.134, 8.122, 24.734], [6.135, 8.113, 24.724], [0.124, 10.053, 25.772], [4.142, 10.053, 25.772], [0.167, 2.39, 25.919], [4.098, 2.391, 25.918], [0.143, 6.324, 25.934], [4.123, 6.324, 25.935]]}}], "notes_on_the_results": {"notes": ["in cell 1 the two interfaces together are rich in the semiconductor's anions, as the search could choose among a face's endings and add atoms; a real contact with fewer to draw on could have another barrier", "in its cell the two crystals have mixed, so the interface isn't abrupt: the barrier there is that of the mixed layer found, and not of the contact's own crystal and face, and the interface energy includes the heat of that reaction, as far as this thin cell and short search let it go", "the search could add or remove atoms at the chemical potentials given, as if from a reservoir, and the interface energy includes what that gained; had the two crystals been their only source, with pure elements left over or the alloy's proportions shifted, the same cells would give 0.38 J/m², or less if those elements reacted in turn", "the learned potential has this contact's own cell up to 6% from r²SCAN's, so its choice of cells, and the strain energy that the interface energy rests on, are less sure"]}, "run_times": ["structure search with the learned potential PET-MAD (176 atoms): 749 s on 16 vCPUs (AMD EPYC).", "r²SCAN relaxation in our DFT code (176 atoms): 4,380 s on 16 vCPUs (AMD EPYC).", "r²SCAN single point in our DFT code (176 atoms): 2,716 s on 16 vCPUs (Intel Xeon)."]}